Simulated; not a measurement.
{"formula": "BaSr2MnBr8", "space_group": "P2/m", "property": "relaxed structure and formation energy", "method": {"name": "r²SCAN+U+rVV10 (U = 1.7 eV on Mn)", "program": "dft", "known_error": "On oxides and halides with a U in our tests, it missed measured formation enthalpies by 0.03 eV per atom and volumes by 2% on average. Its competing phases and elements may have used any of our builds. Put on one zero, their energies agreed within 0.13 meV per atom in nine of ten, but about one magnetic run in fifty ended in another state."}, "notes": ["A learned potential took the relaxation's first steps, and DFT finished it. No distortion of lower symmetry was looked for, except any that an order of spins or orbitals brings, so the crystal may be unstable against one.", "The hull is built from a list of measured and predicted phases of these elements, in the same method. Most of those were relaxed by a learned potential and then loosely by DFT, which in a few left the potential's cell as it was.", "The energies of the metals with a U, and of O₂, F₂ and Cl₂, each have a shift that is fitted to measured formation enthalpies.", "A label such as Br1 counts that element's sites, in the structure's order.", "The formation energy is relative to bcc Ba, fcc Sr (ferromagnetic in r²SCAN+rVV10, unlike the real metal; the moments lower that metal by about 8 meV per Sr atom), Mn's fitted energy and solid Br₂.", "Our list of phases has no other structure of this formula, so none was compared.", "In our tests on five chlorides and bromides, the gap in r²SCAN with a U was up to 1.5 eV too narrow.", "r²SCAN+U+rVV10 can choose the wrong magnetic order, or give one to a crystal that really has none."], "caution": "Some of these results are doubtful; see the notes after them.", "values": {"formation_energy_eV_per_atom": -2.077, "energy_above_hull_meV_per_atom": 91, "band_gap_eV": 4.04, "gap_is_direct": false, "least_direct_gap_eV": 4.08, "density_g_per_cm3": 3.95, "volume_Å3_per_atom": 35.31, "magnetic_order": "ferromagnetic", "kind_of_order_is_decided_in_this_method": false, "net_moment_μB_per_formula_unit": 5.0, "dimensions_of_bonding": 3, "is_polar": false, "nearest_neighbours_Å": {"Mn–Br": 2.7, "Sr–Br": 3.03, "Ba–Br": 3.15}, "neighbours": {"Ba": "6 Br (2 at 3.15 and 4 at 3.21 Å) [BaBr₆ octahedron, angles 72 to 108°]", "Sr": "6 Br (2 at 3.03 and 4 at 3.04 Å) [SrBr₆ octahedron, angles 75 to 98°]", "Mn": "6 Br (4 at 2.70 and 2 at 2.76 Å) [MnBr₆ octahedron]", "Br1": "2 Sr at 3.03 Å and 1 Ba at 3.15 Å", "Br2": "1 Mn at 2.76 Å and 2 Sr at 3.04 Å", "Br3": "1 Mn at 2.70 Å, 1 Sr at 3.04 Å and 1 Ba at 3.21 Å"}, "lowest_mixture_of_other_formulas": [{"formula": "Sr2MnBr6", "space_group": "P2_1/c", "share_of_atoms": 0.562, "formation_energy_eV_per_atom": -2.037, "structure_is_from": "Alexandria"}, {"formula": "Ba2SrBr6", "space_group": "P-62m", "share_of_atoms": 0.375, "formation_energy_eV_per_atom": -2.517, "structure_is_by_analogy": true}, {"formula": "MnBr2", "space_group": "P-3m1", "share_of_atoms": 0.062, "formation_energy_eV_per_atom": -1.26}], "energy_above_that_mixture_meV_per_atom": 91}, "structure": {"cell": {"a": 6.745, "b": 9.088, "c": 6.912, "beta": 90.21}, "sites": [["Ba", "1a", 0, 0, 0], ["Sr", "2l", 0.5, 0.2648, 0.5], ["Mn", "1b", 0, 0.5, 0], ["Br", "2m", 0.2558, 0, 0.6199], ["Br", "2n", 0.2316, 0.5, 0.6708], ["Br", "4o", 0.2378, 0.2866, 0.1423]], "relaxed_in": "r²SCAN+U+rVV10 (U = 1.7 eV on Mn)", "before_relaxation": {"source": "a calculated one from the Alexandria database", "space_group": "P2/m", "cell": {"a": 6.887, "b": 9.206, "c": 7.104, "beta": 90.68}, "sites": [["Ba", "1a", 0, 0, 0], ["Sr", "2l", 0.5, 0.2662, 0.5], ["Mn", "1b", 0, 0.5, 0], ["Br", "2m", 0.2735, 0, 0.6395], ["Br", "2n", 0.2485, 0.5, 0.6858], ["Br", "4o", 0.221, 0.2889, 0.1561]]}}, "notes_on_the_results": {"notes": ["Another state ties with parallel spins, which are shown by convention.", "The lowest orders that were compared lie within 1 meV per magnetic atom of each other, so in this method the crystal would order only below about 10 K, if at all, unless other pairs of spins couple more strongly.", "Through its 6 Br, Ba shares edges with 2 Mn, and corners with 8 Sr. Through its 6 Br, Sr shares edges with 2 Sr, and corners with 4 Ba and 4 Mn. Through its 6 Br, Mn shares edges with 2 Ba, and corners with 8 Sr.", "The magnetic order is undecided, since the lowest states are too close to rank with confidence.", "The gap depends on the order: in r²SCAN+U+rVV10 and on the same k-points, another state, with opposed spins and no net moment, has a gap that is 0.27 eV wider.", "Occupations of the d shells' natural orbitals, out of 1 for each spin, with U = 1.7 eV on Mn: Mn, majority 1.00 × 5 and minority 0.09, 0.08, 0.02 × 3.", "The band gap is indirect, from the zone-boundary point k = (0, 0.5, 0) to Γ. Both edges of the gap belong to the majority spin. The least direct gap within one spin lies at Γ. Here k is in the reciprocal axes of the conventional cell."]}, "run_times": {"relaxation_and_ground_state": ["The learned potential PET-OMat, first guess at the structure, which DFT may not use (12 atoms): 7 s on 4 vCPUs (Intel Xeon).", "r²SCAN+U+rVV10 single point, 5 runs (12 atoms, spin-polarised): from 19 s (24 k-points, light settings) to 37 s (24 k-points) on 4 vCPUs (Intel Xeon), summing to 2.4 min.", "r²SCAN+U+rVV10 single point, 7 runs (24 atoms, spin-polarised, light settings): from 5 s (16 k-points) to 21 s (12 k-points) on 16 vCPUs, summing to 86 s.", "r²SCAN+U+rVV10 relaxation, 4 runs (spin-polarised): from 20 s (12 atoms, 24 k-points, 7 steps) to 30 s (24 atoms, 48 k-points, 2 steps) on 16 vCPUs (Intel Xeon), summing to 93 s.", "r²SCAN+U+rVV10 single point with band energies, 2 runs (12 atoms, 96 k-points, spin-polarised): 24 s (bands at 27 k-points) and 50 s (bands at 68 k-points) on 16 vCPUs (Intel Xeon).", "Together these used 78 vCPU-minutes."]}}